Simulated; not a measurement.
{"formula": "CdTe", "space_group": "P6_422", "property": "Seebeck coefficient against doping and temperature", "of": {"carriers": "holes"}, "method": {"name": "Boltzmann equation at a constant relaxation time, on r²SCAN's bands with spin–orbit coupling and without rVV10", "program": "The DFT code and BoltzTraP2 26.3.1", "known_error": "In our tests on 18 doped crystals with gaps under 1 eV in r²SCAN, it missed 76 measured coefficients by 24 μV/K in the median, and nine in ten by under 100. Our checks add no k-points between the lines that a note describes, so a value can occasionally be off by several times what they show, above all where many bands cross near an edge, as in a supercell."}, "notes": ["Each mass is that of one parabolic band with as many holes and the same conductivity or Seebeck coefficient. Those are of the holes alone, and count the undoped crystal's own among them.", "The values without an axis are for grains of all orientations side by side.", "While one sign of carrier conducts, the coefficient depends on how the relaxation time changes with energy, and not on its length. The second set of values has scattering in proportion to the density of states, which in doped crystals missed measurements by more, nearly always falling short, and sometimes had the wrong sign.", "The highest power factor is sought among the dopings of 10¹⁷ to 10²¹ per cm³ that give the coefficient the carriers' own sign, and leave the Fermi level within 0.5 eV of the gap.", "Doping only moves the Fermi level in the static crystal's bands, which is crude at 10²¹ per cm³. Phonon drag and polarons are left out, and whether the crystal can be so doped or so heated isn't calculated.", "The remaining notes are on the crystal's structure and ground state.", "A real form can lie above another if it is made at high pressure or temperature. DFT can also misrank two forms, as r²SCAN puts rutile above anatase, and hcp Co above bcc.", "Without spin–orbit coupling, a narrow gap in r²SCAN+rVV10 of a compound of Sb, Te, Hg or Tl can be too wide as well as too narrow."], "caution": "Some of these results are doubtful; see the notes after them.", "structure": {"cell": {"a": 4.526, "c": 10.426}, "sites": [["Cd", "3c", 0.5, 0, 0], ["Te", "3d", 0.5, 0, 0.5]], "relaxed_in": "r²SCAN+rVV10", "starting_structure": "a calculated one from the Materials Project"}, "values": {"net_doping_per_cm3": [1e+18, 1e+19, 1e+20, 1e+21], "seebeck_coefficient_microvolt_per_K": {"300 K": [479, 286, 108, 19], "600 K": [553, 364, 173, 45], "900 K": [143, 401, 219, 73]}, "seebeck_coefficient_with_scattering_by_density_of_states_microvolt_per_K": {"300 K": [379, 198, 77, -1], "600 K": [null, 298, 125, 4], "900 K": [-359, null, 159, 15]}, "seebeck_coefficient_by_axis_microvolt_per_K": {"a": {"300 K": [447, 260, 109, 26], "600 K": [545, 362, 181, 59], "900 K": [33, 406, 233, 95]}, "c": {"300 K": [504, 304, 108, 13], "600 K": [558, 365, 169, 32], "900 K": [247, 398, 209, 53]}}, "conductivity_over_relaxation_time_1e18_per_ohm_m_s": {"300 K": [0.071, 0.72, 7.0, 38], "600 K": [0.067, 0.66, 6.3, 37], "900 K": [0.12, 0.58, 5.5, 35]}, "conductivity_over_relaxation_time_by_axis_1e18_per_ohm_m_s": {"a": {"300 K": [0.048, 0.45, 3.8, 26], "600 K": [0.039, 0.38, 3.6, 26], "900 K": [0.087, 0.35, 3.3, 26]}, "c": {"300 K": [0.12, 1.3, 13, 60], "600 K": [0.12, 1.2, 12, 59], "900 K": [0.18, 1.1, 9.9, 55]}}, "undoped_seebeck_coefficient_microvolt_per_K": {"300 K": -641, "600 K": -306, "900 K": -206}, "undoped_seebeck_coefficient_with_scattering_by_density_of_states_microvolt_per_K": {"300 K": -950, "600 K": -468, "900 K": -307}, "undoped_seebeck_coefficient_by_axis_microvolt_per_K": {"a": {"300 K": -729, "600 K": -380, "900 K": -260}, "c": {"300 K": null, "600 K": null, "900 K": -132}}, "undoped_conductivity_over_relaxation_time_1e18_per_ohm_m_s": {"300 K": null, "600 K": 0.014, "900 K": 0.16}, "undoped_conductivity_over_relaxation_time_by_axis_1e18_per_ohm_m_s": {"a": {"300 K": 1.6e-05, "600 K": 0.012, "900 K": 0.13}, "c": {"300 K": null, "600 K": null, "900 K": 0.2}}, "undoped_carriers_of_each_sign_per_cm3": {"300 K": 42000000000000.0, "600 K": 3.5e+16, "900 K": 4.4e+17}, "fermi_level_below_the_valence_band_top_eV": {"300 K": [-0.07, 0.0, 0.09, 0.36], "600 K": [-0.2, -0.08, 0.06, 0.35], "900 K": [-0.35, -0.18, 0.02, 0.33]}, "conductivity_mass_in_electron_masses": {"300 K": [0.39, 0.39, 0.4, 0.75], "600 K": [0.43, 0.43, 0.45, 0.76], "900 K": [0.49, 0.49, 0.51, 0.8]}, "seebeck_mass_in_electron_masses": {"300 K": [0.89, 0.91, 0.85, 0.62], "600 K": [0.85, 0.84, 0.82, 0.75], "900 K": [0.82, 0.82, 0.81, 0.84]}, "highest_power_factor_over_relaxation_time_1e10_W_per_m_K2_s": {"300 K": 9.0, "600 K": 19, "900 K": 28}, "doping_at_that_power_factor_per_cm3": {"300 K": 5e+19, "600 K": 1e+20, "900 K": 2e+20}, "seebeck_coefficient_at_that_power_factor_microvolt_per_K": {"300 K": 156, "600 K": 164, "900 K": 168}, "gap_of_these_bands_eV": 0.57}, "ground_state": {"method": "r²SCAN+rVV10", "program": "dft", "energy_above_hull_meV_per_atom": 72, "magnetic_order": "none"}, "notes_on_the_results": {"notes": ["The undoped crystal's own electrons and holes change the coefficient by 10 μV/K or more up to 10¹⁹ per cm³ at 900 K, and the second set's often at heavier doping and lower temperature too. Those values hang on the gap, and on giving electrons and holes the same relaxation time. r²SCAN usually makes a gap too narrow. HSE06 gives these bands a gap of 0.81 eV.", "The bands have a gap of 0.57 eV, against a gap of 0.66 eV without spin–orbit coupling.", "Within 0.3 eV of their top, the valence bands have maxima at A (one valley) and at a point near k = (0.1, 0, 0) (one valley, with one spin, 0.04 eV lower). Here k is in the reciprocal axes of the conventional cell. Valleys with a barrier of under 15 meV between them count as one. Where the coupling parts the spins, a valley that is named for a point may lie beside it. Where two bands cross, the interpolation can make the crossing look like a valley.", "The sums count the calculated bands' states within 1.2 eV of the band edges, with BoltzTraP2's limit on the Fermi function's argument (fd._FD_XMAX) set to 60. For the second set, our script finds the mean squared velocity at each energy in bins of 0.005 meV, on up to eight randomly shifted k-meshes.", "BoltzTraP2 interpolated the bands from 1,022 k-points that symmetry leaves distinct, and misses further points near the edges by about 1 meV. The crystal's lattice planes lie up to 10.4 Å apart, so each k-point near a band edge was put on a line of 12 across the zone, at right angles to those planes. As a check, the sums were repeated with lines of half as many, and with a Fourier series that is smoother from one line to the next, each time with other random shifts. That changes the given tables of Seebeck coefficients and conductivities by 5% or less, with a coefficient's size taken as at least 86 μV/K and at most 500. Any that it changes by over 5%, or doesn't give, is null, as is an axis's coefficient wherever its conductivity is. So is any mass or power factor that rests on one, or itself changes by over 10%, or whose best doping isn't settled.", "The undoped values hang on the gap, and the coefficient above all on the assumption that electrons and holes have the same relaxation time. At 300 and 600 K they hold only for a perfect crystal, since a real one's defects can outnumber so few carriers.", "The remaining notes are on the crystal's structure and ground state.", "The crystal's relaxation began in space group P3_121 with 6 atoms in the primitive cell, and ended within 0.03 Å of the higher symmetry of space group P6_422.", "The crystal lies 72 meV per atom above another structure of this formula, a measured one (COD 9008840) in space group F-43m."]}, "run_times": {"this_property": ["r²SCAN single point, 2 runs (6 atoms): 9 s (75 k-points) and 12 s (243 k-points) on 4 vCPUs (AMD EPYC).", "r²SCAN single point with band energies, 2 runs (6 atoms, 144 k-points): 11 s (bands at 6 k-points) and 19 s (bands at 70 k-points) on 4 vCPUs (AMD EPYC).", "r²SCAN+SOC single point with band energies, 4 runs (6 atoms, 144 k-points): from 14 s (bands at 31 k-points) to 32 s (bands at 109 k-points) on 16 vCPUs (AMD EPYC), summing to 93 s.", "r²SCAN+SOC single point with band energies, 4 runs (6 atoms, 144 k-points, bands at 193 k-points): 3.1 to 6.9 min each on 4 vCPUs (Intel Xeon), summing to 18 min.", "BoltzTraP2, band interpolation and Boltzmann transport, 3 runs (6 atoms, 14 bands): from 41 s (1,022 irreducible k-points) to 64 s (818 irreducible k-points) on 4 vCPUs (AMD EPYC), summing to 2.8 min.", "BoltzTraP2, band interpolation and search for valleys (6 atoms, 14 bands, 256 irreducible k-points): 10 s on 4 vCPUs (AMD EPYC).", "Together these used 1.9 vCPU-hours."]}}